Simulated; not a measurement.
{"material": "amorphous SiO₂/largely crystalline HfO₂ with an oxide layer of 50% Mo and 50% Zr", "family": "dipole layers between amorphous silica and largely crystalline hafnia", "design": {"dopant": "Zr", "codopant": "Mo", "share": 50}, "added_cations_1e14_per_cm2": {"Mo": 3.63, "Zr": 3.63}, "method": "Learned potentials made this structure. NEP89 quenched the two films, and PET-MAD relaxed them, and then, with every mass set to 25 u, melted the middle of the stack at 5000 K, held it at 3200 K for 4.5 ps, cooled it to 1400 K in 9 ps and then to 100 K, and relaxed it. r²SCAN at 500 eV (PAW, Γ point, dipole correction) then relaxed it for up to 12 steps, towards 0.12 eV/Å. Atoms tagged 0 stayed where the potentials put them, and those tagged 2 moved as one body. The undoped stacks' and crystalline oxides' values were calculated beforehand in the DFT code, with the same PAW files. A threshold shift is the vacuum step of a blank, which is the same stack with a layer of HfO₂, less this stack's.", "check_against_measurements": "This method missed its check: for six elements, differences between mean shifts were 0.32 V off, where 0.25 was allowed and predicting no change gives 0.44. That supports a large change's direction, and not its size. The other quantities are unchecked. No measured shift was compared for Mo. No measured shift was compared for Zr.", "limits": "There is no silicon channel, gate metal or fixed charge, and the layer was put at the interface by hand. The potentials have no explicit long-range electrostatics. PET-MAD's energies favour large dipoles more than r²SCAN's do, so it probably exaggerates differences between layers. The slab's free faces can set its gap. The melt's height is fixed by an assumed volume for each oxide, which the added thickness mostly repeats.", "note": "This is one small glass. Its step scatters from glass to glass by 0.6 to 1.2 V, depending on the layer, so only the mean of many is a prediction. A state's shares are as the DFT code divides it among the atoms, and another division would give other shares.", "zero_of_the_shifts": "The blank only adds HfO₂ to HfO₂, which should shift nothing, yet its vacuum step lies 0.26 ± 0.05 V from that of the stack with no layer, for an unknown cause. So the zero of these shifts is unsure by about that much, and those from the blank were mostly more negative than the measured ones. This layer's mean shift is negative from the blank and positive from the stack with no layer, so the calculation doesn't show which way it moves a threshold.", "threshold_shift_of_all_cells_V": {"mean": -0.153, "standard_error": 0.071, "cells": 123, "mean_from_the_stack_with_no_layer": 0.115}, "r2SCAN": {"vacuum_step_hafnia_less_silica_eV": -2.186, "slab_gap_eV": 2.691, "highest_filled_state_shares": {"O": 0.95, "Si": 0.01, "Hf": 0.01, "Zr": 0.02, "Mo": 0.0}, "lowest_empty_state_shares": {"O": 0.38, "Si": 0.01, "Hf": 0.04, "Zr": 0.01, "Mo": 0.56}, "threshold_shift_V": 0.594, "largest_force_left_eV_per_angstrom": 0.055, "dopants": {"Mo": {"effective_coordination_number": 4.42, "oxygen_bond_angstrom": 1.819, "share_of_its_oxygens_on_Si": 0.22, "share_of_its_oxygens_on_Hf": 0.39}, "Zr": {"effective_coordination_number": 5.04, "oxygen_bond_angstrom": 2.06, "share_of_its_oxygens_on_Si": 0.35, "share_of_its_oxygens_on_Hf": 0.41}}, "Si_O_Si_bridges": 44, "oxygens_on_one_Si": 9, "O_O_bonds": 0}, "structure_from_the_learned_potentials": {"cell_angstrom": [10.5, 10.5, 30.0], "elements": "O O O Si O Si O Si O O O Si Si O Si O Si O O Si O O O Si Si O O O Si Si O Si O Si O Si O Si O Si O O Si O Si O O O O Si O O O O O O O O O O Si O Si O Si O O O O O Si O O O O O Hf O Hf Hf Hf Hf O O O O Hf O O Hf O O Hf O O Hf O O Hf O O O Hf O O O O Hf O Hf Hf O O O Hf O Hf O Hf O Hf O O Hf O O O O O O O O O O Hf Hf O Hf O Hf O O Hf O O O O O O O Zr Mo O Zr O O O O Mo O O O O O O Zr Mo Zr O O O Mo", "tags": "0001011001011100000101101101110001101010100110110100101011000011010100011111211122112121222222122211211121212212221112121112222121121121221221121111111111111111111111111111", "positions_angstrom": [[5.747, 2.725, 7.707], [1.735, 3.892, 5.738], [0.318, 4.396, 7.885], [6.388, 2.872, 9.199], [6.294, 5.914, 7.567], [4.84, 3.492, 11.899], [1.229, 3.802, 10.253], [0.259, 4.372, 6.257], [9.318, 0.576, 5.476], [1.939, 5.792, 15.037], [5.131, 6.697, 5.471], [0.132, 8.459, 11.797], [0.604, 4.995, 9.361], [1.014, 2.606, 12.705], [8.843, 1.992, 6.137], [10.344, 5.91, 5.854], [7.461, 5.685, 8.669], [9.013, 8.357, 6.116], [1.593, 8.544, 7.84], [6.408, 10.482, 10.581], [6.5, 4.325, 5.516], [5.777, 9.241, 9.718], [10.245, 9.967, 12.196], [5.953, 2.95, 6.118], [1.741, 7.873, 9.311], [9.231, 7.565, 11.864], [3.918, 0.04, 8.703], [9.809, 5.511, 10.196], [1.495, 6.398, 13.525], [4.33, 8.986, 9.034], [9.634, 3.344, 5.647], [9.035, 6.769, 6.318], [1.346, 0.962, 8.509], [1.668, 3.768, 11.823], [5.282, 2.404, 13.017], [6.416, 5.857, 5.938], [0.554, 8.428, 10.243], [2.049, 9.017, 6.358], [6.717, 1.345, 9.691], [10.226, 0.905, 8.54], [7.408, 6.481, 10.074], [4.352, 7.884, 7.81], [3.193, 3.701, 6.466], [1.622, 6.262, 9.209], [8.658, 6.193, 11.086], [0.735, 9.336, 5.5], [3.16, 8.346, 9.971], [8.152, 5.439, 12.389], [9.304, 1.963, 7.706], [5.313, 0.809, 13.365], [8.743, 6.346, 7.891], [9.842, 10.011, 7.813], [1.274, 5.212, 12.43], [4.4, 3.028, 5.553], [7.87, 10.064, 11.12], [3.531, 5.275, 6.947], [5.4, 3.374, 10.383], [3.256, 3.534, 11.825], [7.236, 1.981, 5.802], [2.794, 10.474, 6.465], [9.833, 9.723, 6.213], [7.792, 6.409, 5.363], [9.177, 0.468, 11.463], [8.885, 1.624, 12.533], [3.943, 6.858, 6.573], [9.794, 1.018, 10.078], [7.516, 4.09, 8.986], [1.246, 7.875, 12.783], [2.828, 7.73, 5.76], [3.059, 2.506, 7.588], [2.815, 0.906, 7.818], [5.422, 0.173, 11.864], [1.196, 3.207, 15.967], [6.212, 4.652, 17.462], [9.503, 3.884, 14.573], [6.575, 10.042, 16.948], [0.509, 5.666, 24.207], [6.508, 0.412, 14.37], [7.561, 6.969, 20.416], [8.924, 4.167, 19.222], [2.26, 8.33, 23.102], [7.508, 5.666, 24.207], [7.278, 5.042, 20.036], [2.04, 0.364, 20.402], [7.51, 6.919, 22.623], [5.721, 2.417, 20.895], [9.258, 8.33, 23.105], [7.498, 7.617, 18.444], [7.507, 4.195, 22.819], [5.755, 3.079, 23.109], [0.507, 9.445, 22.819], [9.257, 4.518, 24.634], [7.51, 0.414, 24.213], [7.506, 1.668, 22.631], [3.011, 7.462, 18.664], [0.508, 0.413, 24.213], [5.763, 9.767, 24.634], [2.258, 4.516, 24.636], [3.595, 6.573, 20.466], [9.563, 0.602, 20.31], [7.511, 9.447, 22.816], [1.202, 0.438, 14.806], [5.828, 9.075, 18.66], [8.635, 6.457, 16.195], [5.753, 1.711, 24.585], [9.528, 6.173, 19.395], [2.256, 6.959, 24.574], [0.488, 7.094, 20.538], [5.758, 6.962, 24.576], [4.007, 5.666, 24.205], [5.713, 3.723, 19.157], [4.005, 4.193, 22.816], [9.256, 9.765, 24.637], [9.26, 1.709, 24.585], [9.576, 7.646, 17.676], [9.166, 8.012, 21.086], [2.268, 9.347, 19.106], [2.256, 1.706, 24.587], [0.619, 1.789, 20.492], [5.756, 4.521, 24.631], [3.841, 1.489, 20.467], [5.692, 7.803, 20.565], [4.068, 2.547, 18.779], [2.256, 3.076, 23.112], [0.508, 6.918, 22.621], [4.008, 6.919, 22.621], [2.261, 9.764, 24.632], [7.572, 2.622, 18.99], [9.261, 6.96, 24.579], [6.916, 10.203, 19.872], [2.237, 8.237, 20.996], [0.508, 1.666, 22.63], [2.189, 10.251, 17.316], [0.396, 8.518, 19.04], [9.256, 3.078, 23.11], [2.927, 6.779, 16.643], [4.005, 1.667, 22.629], [5.761, 8.33, 23.102], [4.658, 5.06, 20.053], [4.01, 0.414, 24.212], [4.013, 9.446, 22.818], [9.526, 3.17, 20.873], [7.739, 1.285, 20.496], [0.508, 4.193, 22.819], [1.266, 2.442, 18.58], [6.7, 5.89, 14.619], [9.088, 9.282, 16.709], [2.8, 8.607, 15.516], [2.371, 2.788, 21.054], [10.352, 6.441, 14.187], [10.098, 2.157, 14.019], [2.67, 10.417, 15.523], [3.318, 1.756, 16.3], [0.003, 5.074, 15.864], [8.877, 0.998, 15.384], [2.945, 4.679, 17.359], [5.723, 7.735, 13.003], [5.076, 7.642, 17.357], [7.803, 10.112, 15.594], [3.94, 0.305, 14.168], [0.785, 6.777, 17.025], [5.356, 4.944, 12.436], [1.853, 5.669, 20.514], [9.751, 4.211, 17.502], [4.516, 6.22, 15.447], [6.444, 6.333, 16.61], [4.977, 6.326, 13.582], [8.413, 6.728, 13.92], [7.944, 8.704, 14.464], [3.259, 6.58, 13.188], [4.227, 10.134, 19.343], [2.4, 2.968, 17.268]]}, "structure_after_r2SCAN": {"cell_angstrom": [10.5, 10.5, 30.0], "elements": "O O O Si O Si O Si O O O Si Si O Si O Si O O Si O O O Si Si O O O Si Si O Si O Si O Si O Si O Si O O Si O Si O O O O Si O O O O O O O O O O Si O Si O Si O O O O O Si O O O O O Hf O Hf Hf Hf Hf O O O O Hf O O Hf O O Hf O O Hf O O Hf O O O Hf O O O O Hf O Hf Hf O O O Hf O Hf O Hf O Hf O O Hf O O O O O O O O O O Hf Hf O Hf O Hf O O Hf O O O O O O O Zr Mo O Zr O O O O Mo O O O O O O Zr Mo Zr O O O Mo", "tags": "0001011001011100000101101101110001101010100110110100101011000011010100011111211122112121222222122211211121212212221112121112222121121121221221121111111111111111111111111111", "positions_angstrom": [[5.747, 2.725, 7.707], [1.735, 3.892, 5.738], [0.318, 4.396, 7.885], [6.39, 2.883, 9.188], [6.294, 5.914, 7.567], [4.872, 3.564, 11.865], [1.293, 3.838, 10.224], [0.259, 4.372, 6.257], [9.318, 0.576, 5.476], [2.029, 5.93, 14.95], [5.131, 6.697, 5.471], [0.146, 8.54, 11.754], [0.633, 5.015, 9.341], [1.007, 2.706, 12.669], [8.843, 1.992, 6.137], [10.344, 5.91, 5.854], [7.461, 5.685, 8.669], [9.013, 8.357, 6.116], [1.593, 8.544, 7.84], [6.411, 10.505, 10.546], [6.5, 4.325, 5.516], [5.801, 9.252, 9.688], [10.231, 10.026, 12.193], [5.953, 2.95, 6.118], [1.757, 7.898, 9.31], [9.264, 7.615, 11.811], [3.918, 0.04, 8.703], [9.833, 5.52, 10.169], [1.576, 6.511, 13.436], [4.343, 8.991, 9.025], [9.634, 3.344, 5.647], [9.035, 6.769, 6.318], [1.346, 0.962, 8.509], [1.708, 3.846, 11.796], [5.357, 2.488, 12.971], [6.416, 5.857, 5.938], [0.568, 8.504, 10.206], [2.049, 9.017, 6.358], [6.738, 1.363, 9.67], [10.226, 0.905, 8.54], [7.422, 6.493, 10.068], [4.352, 7.884, 7.81], [3.193, 3.701, 6.466], [1.635, 6.29, 9.206], [8.698, 6.226, 11.05], [0.735, 9.336, 5.5], [3.178, 8.353, 9.971], [8.225, 5.48, 12.366], [9.304, 1.963, 7.706], [5.328, 0.891, 13.28], [8.743, 6.346, 7.891], [9.842, 10.011, 7.813], [1.327, 5.31, 12.365], [4.4, 3.028, 5.553], [7.858, 10.104, 11.135], [3.531, 5.275, 6.947], [5.375, 3.391, 10.342], [3.289, 3.599, 11.867], [7.236, 1.981, 5.802], [2.794, 10.474, 6.465], [9.833, 9.723, 6.213], [7.792, 6.409, 5.363], [9.16, 0.521, 11.458], [8.866, 1.707, 12.495], [3.943, 6.858, 6.573], [9.791, 1.04, 10.072], [7.516, 4.09, 8.986], [1.297, 7.986, 12.715], [2.828, 7.73, 5.76], [3.059, 2.506, 7.588], [2.815, 0.906, 7.818], [5.388, 0.237, 11.792], [1.265, 3.362, 15.833], [6.238, 4.84, 17.326], [9.512, 4.033, 14.527], [6.602, 10.18, 16.84], [0.516, 5.851, 24.067], [6.534, 0.466, 14.254], [7.572, 7.15, 20.283], [8.919, 4.343, 19.092], [2.266, 8.516, 22.962], [7.514, 5.852, 24.067], [7.274, 5.23, 19.899], [2.034, 0.554, 20.273], [7.516, 7.104, 22.484], [5.721, 2.638, 20.767], [9.265, 8.515, 22.965], [7.514, 7.816, 18.33], [7.513, 4.38, 22.679], [5.762, 3.264, 22.969], [0.514, 9.63, 22.68], [9.263, 4.704, 24.494], [7.516, 0.6, 24.073], [7.513, 1.853, 22.492], [3.011, 7.66, 18.546], [0.515, 0.599, 24.074], [5.769, 9.952, 24.495], [2.265, 4.702, 24.497], [3.604, 6.77, 20.336], [9.564, 0.808, 20.172], [7.517, 9.633, 22.676], [1.199, 0.592, 14.697], [5.836, 9.257, 18.543], [8.667, 6.586, 16.102], [5.76, 1.896, 24.446], [9.527, 6.346, 19.285], [2.263, 7.144, 24.435], [0.496, 7.279, 20.402], [5.764, 7.147, 24.437], [4.013, 5.852, 24.065], [5.717, 3.915, 19.01], [4.011, 4.378, 22.677], [9.263, 9.951, 24.498], [9.266, 1.894, 24.446], [9.605, 7.791, 17.55], [9.176, 8.202, 20.95], [2.266, 9.539, 18.981], [2.262, 1.892, 24.448], [0.632, 1.98, 20.343], [5.762, 4.706, 24.491], [3.853, 1.666, 20.331], [5.713, 8.004, 20.448], [4.092, 2.709, 18.636], [2.262, 3.261, 22.972], [0.514, 7.103, 22.482], [4.015, 7.104, 22.482], [2.267, 9.95, 24.492], [7.572, 2.814, 18.844], [9.267, 7.145, 24.439], [6.892, 10.431, 19.748], [2.24, 8.437, 20.866], [0.514, 1.852, 22.49], [2.158, 10.458, 17.206], [0.409, 8.691, 18.902], [9.263, 3.264, 22.971], [2.984, 6.946, 16.538], [4.012, 1.853, 22.49], [5.767, 8.516, 22.963], [4.663, 5.273, 19.872], [4.017, 0.599, 24.073], [4.019, 9.632, 22.679], [9.53, 3.37, 20.741], [7.746, 1.492, 20.355], [0.515, 4.379, 22.68], [1.317, 2.619, 18.442], [6.737, 6.0, 14.515], [9.121, 9.424, 16.602], [2.784, 8.764, 15.427], [2.384, 2.968, 20.914], [10.427, 6.552, 14.117], [10.074, 2.296, 13.965], [2.662, 10.573, 15.42], [3.37, 1.886, 16.178], [0.096, 5.196, 15.776], [8.877, 1.145, 15.319], [3.01, 4.834, 17.233], [5.817, 7.826, 12.835], [5.078, 7.806, 17.269], [7.828, 10.23, 15.487], [3.95, 0.422, 14.078], [0.822, 6.916, 16.919], [5.411, 5.022, 12.36], [1.873, 5.868, 20.402], [9.84, 4.371, 17.427], [4.58, 6.452, 15.32], [6.468, 6.524, 16.486], [5.048, 6.45, 13.452], [8.476, 6.811, 13.853], [7.981, 8.782, 14.399], [3.326, 6.701, 13.06], [4.224, 10.318, 19.217], [2.467, 3.122, 17.141]]}, "run_times": ["melt and quench of 2 cells with the learned potential PET-MAD, 64 runs (172 atoms): 2,144 to 6,633 s each on 4 vCPUs (AMD EPYC, Intel Xeon).", "r²SCAN relaxation, 127 runs (172 atoms): 118 to 975 s each on 16 vCPUs (AMD EPYC, Intel Xeon).", "HSE06 single point, 4 runs (172 atoms): 532 to 841 s each on 16 vCPUs (AMD EPYC)."]}